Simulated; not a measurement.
{"material": "amorphous SiO₂/largely crystalline HfO₂ with an oxide layer of 75% Mg and 25% La", "family": "dipole layers between amorphous silica and largely crystalline hafnia", "design": {"dopant": "La", "codopant": "Mg", "share": 75}, "added_cations_1e14_per_cm2": {"La": 1.81, "Mg": 5.44}, "method": "Learned potentials made this structure. NEP89 quenched the two films, and PET-MAD relaxed them, and then, with every mass set to 25 u, melted the middle of the stack at 5000 K, held it at 3200 K for 4.5 ps, cooled it to 1400 K in 9 ps and then to 100 K, and relaxed it. r²SCAN at 500 eV (PAW, Γ point, dipole correction) then relaxed it for up to 12 steps, towards 0.12 eV/Å. Atoms tagged 0 stayed where the potentials put them, and those tagged 2 moved as one body. The undoped stacks' and crystalline oxides' values were calculated beforehand in the DFT code, with the same PAW files. A threshold shift is the vacuum step of a blank, which is the same stack with a layer of HfO₂, less this stack's.", "check_against_measurements": "This method missed its check: for six elements, differences between mean shifts were 0.32 V off, where 0.25 was allowed and predicting no change gives 0.44. That supports a large change's direction, and not its size. The other quantities are unchecked.", "limits": "There is no silicon channel, gate metal or fixed charge, and the layer was put at the interface by hand. The potentials have no explicit long-range electrostatics. PET-MAD's energies favour large dipoles more than r²SCAN's do, so it probably exaggerates differences between layers. The slab's free faces can set its gap. The melt's height is fixed by an assumed volume for each oxide, which the added thickness mostly repeats.", "note": "This is one small glass. Its step scatters from glass to glass by 0.6 to 1.2 V, depending on the layer, so only the mean of many is a prediction. A state's shares are as the DFT code divides it among the atoms, and another division would give other shares.", "zero_of_the_shifts": "The blank only adds HfO₂ to HfO₂, which should shift nothing, yet its vacuum step lies 0.26 ± 0.05 V from that of the stack with no layer, for an unknown cause. So the zero of these shifts is unsure by about that much, and those from the blank were mostly more negative than the measured ones.", "threshold_shift_of_all_cells_V": {"mean": -0.414, "standard_error": 0.083, "cells": 127, "mean_from_the_stack_with_no_layer": -0.152}, "r2SCAN": {"vacuum_step_hafnia_less_silica_eV": -2.07, "slab_gap_eV": 3.695, "highest_filled_state_shares": {"O": 0.95, "Si": 0.02, "Hf": 0.0, "Mg": 0.01, "La": 0.02}, "lowest_empty_state_shares": {"O": 0.41, "Si": 0.0, "Hf": 0.59, "Mg": 0.0, "La": 0.0}, "threshold_shift_V": 0.642, "largest_force_left_eV_per_angstrom": 0.117, "dopants": {"La": {"effective_coordination_number": 4.87, "oxygen_bond_angstrom": 2.397, "share_of_its_oxygens_on_Si": 0.83, "share_of_its_oxygens_on_Hf": 0.42}, "Mg": {"effective_coordination_number": 3.98, "oxygen_bond_angstrom": 2.016, "share_of_its_oxygens_on_Si": 0.75, "share_of_its_oxygens_on_Hf": 0.55}}, "Si_O_Si_bridges": 36, "oxygens_on_one_Si": 24, "O_O_bonds": 0}, "structure_from_the_learned_potentials": {"cell_angstrom": [10.5, 10.5, 29.0], "elements": "O Si Si Si O O O Si O O O Si Si O Si O Si Si Si O Si O O Si O O O Si Si O O O O O Si O O Si O O Si O O O O Si O O Si O O O O Si O Si O O O Si Si O O Si O O O O O O O O O O O O O O O Hf O O O Hf O O O Hf O O Hf O Hf O O O O Hf O O O Hf O O Hf O O Hf Hf Hf O O O Hf O Hf O O O O O Hf Hf Hf Hf O O O Hf Hf O O Hf O O O Hf Hf Hf O Hf O O O O Mg O O O O La O Mg Mg La Mg O Mg Mg O O", "tags": "00111100000110111001000110100110001110100111110011010100111110001101111012212111111212121221211121122221122121122121221212122111122212221121222111111111111111111", "positions_angstrom": [[3.377, 3.662, 6.13], [4.443, 4.417, 7.113], [7.212, 6.661, 9.277], [4.079, 0.371, 12.654], [8.672, 7.321, 16.032], [0.907, 7.942, 12.709], [4.053, 10.207, 8.578], [3.452, 9.07, 7.575], [10.32, 10.194, 5.943], [0.429, 7.787, 7.226], [9.6, 4.135, 7.441], [7.535, 7.983, 15.017], [4.866, 0.222, 9.841], [0.727, 4.237, 5.486], [3.904, 1.14, 16.358], [4.453, 1.777, 9.931], [3.188, 5.855, 15.398], [1.226, 7.245, 8.575], [0.24, 4.218, 8.56], [6.592, 4.41, 12.738], [5.361, 7.169, 7.058], [0.87, 9.965, 8.398], [9.397, 2.346, 5.452], [0.41, 6.96, 11.54], [0.654, 1.052, 10.434], [4.699, 8.564, 6.671], [7.792, 9.991, 11.704], [9.644, 3.925, 5.854], [10.428, 0.563, 9.073], [7.175, 2.834, 10.722], [9.034, 10.352, 9.45], [4.219, 6.012, 6.991], [7.773, 5.666, 8.085], [6.551, 6.678, 6.066], [0.927, 1.222, 12.048], [2.476, 0.813, 12.469], [10.361, 3.782, 10.052], [0.819, 9.331, 6.898], [7.411, 7.365, 13.557], [2.749, 7.837, 8.413], [1.814, 3.294, 6.332], [9.327, 6.863, 11.791], [0.012, 0.327, 13.018], [6.235, 8.183, 15.875], [8.01, 2.045, 13.748], [6.45, 4.168, 11.13], [6.019, 4.172, 6.721], [0.948, 5.666, 8.671], [7.76, 9.652, 10.116], [6.421, 10.382, 9.544], [9.992, 1.498, 7.82], [1.087, 5.459, 11.685], [1.41, 1.772, 5.922], [3.908, 3.275, 10.045], [2.364, 9.515, 6.447], [7.235, 5.285, 6.576], [4.806, 4.101, 11.109], [0.68, 2.818, 12.355], [0.742, 7.662, 10.082], [1.015, 3.928, 11.219], [8.088, 3.382, 14.674], [4.112, 3.984, 8.638], [5.928, 7.349, 8.586], [10.37, 1.303, 6.238], [6.97, 5.628, 10.527], [5.216, 1.478, 19.839], [1.483, 3.366, 7.93], [7.914, 8.036, 9.812], [4.47, 10.077, 11.274], [8.971, 2.955, 15.99], [2.417, 3.421, 10.593], [8.346, 4.826, 5.459], [8.672, 6.769, 19.967], [3.44, 5.405, 21.73], [10.439, 0.154, 21.727], [8.493, 9.363, 14.686], [6.939, 7.932, 21.54], [0.121, 10.486, 15.913], [6.882, 5.495, 18.32], [6.863, 7.293, 19.227], [4.988, 6.643, 19.942], [4.872, 4.065, 19.118], [0.106, 5.383, 18.576], [10.44, 3.931, 23.116], [3.6, 7.568, 17.909], [8.688, 2.637, 23.487], [7.723, 8.878, 18.35], [1.69, 1.267, 22.01], [2.232, 9.897, 18.939], [5.189, 7.889, 23.496], [3.44, 3.929, 23.113], [3.264, 7.452, 15.124], [5.191, 1.266, 22.01], [0.132, 8.057, 17.616], [1.986, 6.874, 19.893], [8.895, 4.69, 14.173], [3.438, 2.678, 21.526], [9.177, 9.29, 16.868], [7.841, 1.276, 19.546], [1.694, 5.077, 23.547], [3.44, 0.151, 21.724], [8.69, 6.523, 22.027], [1.689, 2.637, 23.481], [1.638, 1.779, 19.899], [3.609, 5.713, 18.692], [8.69, 10.334, 23.544], [10.44, 5.407, 21.734], [6.476, 0.146, 18.444], [10.439, 9.186, 23.122], [3.543, 8.618, 19.525], [0.368, 2.552, 17.776], [5.19, 2.636, 23.482], [10.432, 2.682, 21.529], [5.057, 3.468, 13.859], [5.19, 5.076, 23.546], [0.068, 7.189, 19.31], [10.431, 7.934, 21.541], [8.687, 7.89, 23.502], [5.069, 0.173, 16.932], [6.938, 2.68, 21.527], [4.291, 2.231, 15.266], [8.689, 1.27, 22.012], [1.302, 0.61, 17.68], [5.192, 6.518, 22.024], [6.941, 3.929, 23.115], [4.081, 5.265, 16.739], [9.962, 0.174, 18.338], [7.857, 0.417, 16.842], [6.852, 3.384, 19.503], [3.44, 9.185, 23.119], [6.942, 5.405, 21.732], [1.691, 10.332, 23.541], [0.399, 3.543, 19.5], [5.189, 10.332, 23.542], [1.687, 7.89, 23.494], [8.692, 5.078, 23.548], [8.857, 1.899, 17.783], [3.513, 2.552, 19.439], [6.94, 9.184, 23.122], [6.728, 2.635, 17.724], [1.69, 6.52, 22.024], [6.941, 0.152, 21.727], [3.438, 7.93, 21.539], [2.32, 4.249, 19.313], [2.687, 0.074, 16.093], [9.265, 0.706, 14.518], [4.076, 9.897, 13.922], [3.839, 4.938, 14.192], [5.455, 9.169, 19.399], [3.134, 1.932, 17.588], [10.05, 5.388, 16.226], [6.558, 3.824, 15.192], [7.154, 1.417, 12.071], [8.061, 5.766, 12.772], [1.719, 9.266, 14.281], [8.759, 8.596, 12.704], [8.864, 3.534, 19.255], [5.899, 4.382, 16.959], [4.513, 8.877, 15.694], [1.642, 5.475, 15.68], [5.117, 1.653, 12.742]]}, "structure_after_r2SCAN": {"cell_angstrom": [10.5, 10.5, 29.0], "elements": "O Si Si Si O O O Si O O O Si Si O Si O Si Si Si O Si O O Si O O O Si Si O O O O O Si O O Si O O Si O O O O Si O O Si O O O O Si O Si O O O Si Si O O Si O O O O O O O O O O O O O O O Hf O O O Hf O O O Hf O O Hf O Hf O O O O Hf O O O Hf O O Hf O O Hf Hf Hf O O O Hf O Hf O O O O O Hf Hf Hf Hf O O O Hf Hf O O Hf O O O Hf Hf Hf O Hf O O O O Mg O O O O La O Mg Mg La Mg O Mg Mg O O", "tags": "00111100000110111001000110100110001110100111110011010100111110001101111012212111111212121221211121122221122121122121221212122111122212221121222111111111111111111", "positions_angstrom": [[3.377, 3.662, 6.13], [4.443, 4.417, 7.113], [7.236, 6.693, 9.261], [4.207, 0.461, 12.617], [8.975, 7.466, 16.126], [1.404, 7.921, 12.647], [4.053, 10.207, 8.578], [3.452, 9.07, 7.575], [10.32, 10.194, 5.943], [0.429, 7.787, 7.226], [9.6, 4.135, 7.441], [7.725, 8.077, 15.212], [4.905, 0.253, 9.804], [0.727, 4.237, 5.486], [4.181, 1.219, 16.378], [4.494, 1.809, 9.922], [3.457, 5.953, 15.389], [1.226, 7.245, 8.575], [0.24, 4.218, 8.56], [6.77, 4.462, 12.724], [5.361, 7.169, 7.058], [0.87, 9.965, 8.398], [9.397, 2.346, 5.452], [0.557, 7.061, 11.601], [0.71, 1.052, 10.414], [4.699, 8.564, 6.671], [7.761, 10.059, 11.702], [9.644, 3.925, 5.854], [10.428, 0.563, 9.073], [7.308, 2.884, 10.696], [9.05, 10.373, 9.492], [4.219, 6.012, 6.991], [7.773, 5.666, 8.085], [6.551, 6.678, 6.066], [1.011, 1.211, 12.019], [2.58, 0.869, 12.437], [10.403, 3.76, 10.056], [0.819, 9.331, 6.898], [7.478, 7.472, 13.761], [2.749, 7.837, 8.413], [1.814, 3.294, 6.332], [9.5, 7.164, 12.036], [0.107, 0.278, 12.978], [6.505, 8.226, 16.219], [8.205, 2.145, 13.749], [6.587, 4.214, 11.118], [6.019, 4.172, 6.721], [0.948, 5.666, 8.671], [7.762, 9.676, 10.12], [6.45, 10.391, 9.477], [9.992, 1.498, 7.82], [1.008, 5.467, 11.715], [1.41, 1.772, 5.922], [3.978, 3.319, 10.07], [2.364, 9.515, 6.447], [7.235, 5.285, 6.576], [4.944, 4.142, 11.083], [0.736, 2.802, 12.353], [0.734, 7.664, 10.078], [1.046, 3.943, 11.229], [8.282, 3.501, 14.648], [4.112, 3.984, 8.638], [5.928, 7.349, 8.586], [10.37, 1.303, 6.238], [7.095, 5.694, 10.551], [5.514, 1.714, 19.841], [1.483, 3.366, 7.93], [7.935, 8.063, 9.815], [4.57, 10.128, 11.259], [9.212, 3.125, 15.956], [2.5, 3.505, 10.658], [8.346, 4.826, 5.459], [8.983, 7.044, 19.945], [3.766, 5.705, 21.714], [10.765, 0.454, 21.71], [8.603, 9.499, 14.804], [7.264, 8.232, 21.523], [0.368, 10.689, 15.905], [7.192, 5.696, 18.346], [7.179, 7.56, 19.169], [5.307, 6.908, 19.92], [5.176, 4.315, 19.11], [0.443, 5.643, 18.534], [10.766, 4.231, 23.099], [3.953, 7.847, 17.871], [9.014, 2.937, 23.471], [8.089, 9.181, 18.445], [2.015, 1.568, 21.993], [2.525, 10.137, 19.004], [5.514, 8.19, 23.479], [3.766, 4.23, 23.096], [3.557, 7.544, 15.138], [5.517, 1.567, 21.993], [0.475, 8.372, 17.653], [2.336, 7.144, 19.861], [9.061, 4.825, 14.143], [3.764, 2.978, 21.51], [9.46, 9.51, 16.9], [8.179, 1.564, 19.57], [2.019, 5.377, 23.53], [3.765, 0.452, 21.707], [9.015, 6.823, 22.01], [2.014, 2.937, 23.464], [1.959, 2.045, 19.891], [3.929, 5.957, 18.686], [9.016, 10.634, 23.527], [10.766, 5.707, 21.718], [6.797, 0.411, 18.497], [10.764, 9.487, 23.106], [3.86, 8.873, 19.528], [0.684, 2.786, 17.75], [5.515, 2.936, 23.465], [10.758, 2.982, 21.512], [5.253, 3.527, 13.86], [5.516, 5.376, 23.529], [0.391, 7.429, 19.287], [10.756, 8.234, 21.524], [9.013, 8.191, 23.485], [5.377, 0.333, 16.998], [7.264, 2.98, 21.511], [4.509, 2.286, 15.247], [9.015, 1.57, 21.996], [1.592, 0.795, 17.683], [5.518, 6.819, 22.007], [7.267, 4.229, 23.098], [4.371, 5.457, 16.743], [10.261, 0.426, 18.348], [8.148, 0.656, 16.878], [7.197, 3.706, 19.487], [3.765, 9.485, 23.102], [7.267, 5.705, 21.715], [2.017, 10.632, 23.524], [0.729, 3.796, 19.461], [5.514, 10.632, 23.525], [2.013, 8.191, 23.477], [9.017, 5.378, 23.531], [9.171, 2.135, 17.784], [3.832, 2.791, 19.408], [7.266, 9.485, 23.105], [7.036, 2.88, 17.755], [2.015, 6.82, 22.007], [7.266, 0.452, 21.71], [3.763, 8.23, 21.522], [2.64, 4.501, 19.276], [2.987, 0.109, 16.187], [9.483, 0.826, 14.532], [4.238, 10.026, 13.906], [4.072, 5.02, 14.19], [5.778, 9.41, 19.415], [3.433, 2.078, 17.587], [10.318, 5.447, 16.17], [6.76, 3.914, 15.189], [7.29, 1.508, 12.072], [8.156, 5.942, 12.81], [2.03, 9.302, 14.242], [8.729, 8.804, 12.827], [9.206, 3.812, 19.203], [6.187, 4.586, 16.949], [4.689, 8.82, 16.122], [1.924, 5.562, 15.694], [5.242, 1.748, 12.696]]}, "run_times": ["melt and quench of 2 cells with the learned potential PET-MAD, 64 runs (161 atoms): 1,964 to 5,217 s each on 4 vCPUs (AMD EPYC, Intel Xeon).", "r²SCAN relaxation, 127 runs (161 atoms): 102 to 968 s each on 16 vCPUs (AMD EPYC, Intel Xeon).", "HSE06 single point, 4 runs (161 atoms): 380 to 702 s each on 16 vCPUs (AMD EPYC, Intel Xeon)."]}